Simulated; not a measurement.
{"formula": "PrTl", "space_group": "Pm-3m", "property": "plasma frequency and Fermi velocity", "method": {"name": "r²SCAN", "program": "Our DFT code and BoltzTraP2 26.3.1", "known_error": "In our tests on 28 metals, its plasma frequencies missed the measured ones by 13% in the median and were mostly too high, most of all in the magnets Fe and FeSn, at 1.7 and 2.6 times the measured."}, "notes": ["BoltzTraP2 interpolated the bands from 140 irreducible k-points. The sums over the Fermi surface are at 300 K, without spin–orbit coupling. The plasma frequency is Drude's, unscreened. All electrons are taken to have one mean free path λ, which isn't calculated. Correlations that make electrons heavier are left out.", "The remaining notes are on the crystal's structure and ground state.", "Pr is calculated as trivalent, with its 4f electrons held in the core, so their moment and levels are left out. Its PAW file is pslibrary's, regenerated with an added f projector that was set by agreement with VASP.", "The ground state's values with spin–orbit coupling are our DFT code's without it, plus the changes that VASP finds in r²SCAN, since our DFT code can't add it with our PAW files that hold 4f electrons in the core."], "values": {"plasma_frequency_eV": 3.53, "rms_fermi_velocity_1e5_m_per_s": 4.77, "resistivity_times_mean_free_path_1e-16_ohm_m2": 27.1}, "structure": {"cell": {"a": 3.917}, "sites": [["Pr", "1a", 0, 0, 0], ["Tl", "1b", 0.5, 0.5, 0.5]], "relaxed_in": "r²SCAN", "starting_structure": "a calculated one from the Materials Project"}, "ground_state": {"method": "r²SCAN", "program": "our DFT code", "energy_above_hull_meV_per_atom": 0, "magnetic_order_without_4f_moments": "none"}, "notes_on_the_results": {"notes": ["On their own k-mesh, these sums have 0.63 states per eV and atom at the Fermi level."]}, "run_times": {"this_property": ["Our DFT code, r²SCAN single point with band energies, 3 runs (2 atoms, 686 k-points): from 6 s (bands at 60 k-points) to 7 s (bands at 320 k-points) on 4 vCPUs (AMD EPYC), summing to 20 s.", "BoltzTraP2, band interpolation and Boltzmann transport, 2 runs (2 atoms, 3 bands): 8 s (60 irreducible k-points) and 8 s (140 irreducible k-points) on 4 vCPUs (AMD EPYC).", "Together these used 2.4 vCPU-minutes."]}}